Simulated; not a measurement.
{"formula": "SrCdGa4O8", "space_group": "Imm2", "property": "spin–orbit splittings at the band edges", "method": {"name": "r²SCAN with spin–orbit coupling", "program": "dft", "known_error": "In our tests on 11 semiconductors with no atom heavier than tellurium, r²SCAN's split-off energies were typically 5% under the measured ones (in Carrier and Wei, arXiv:cond-mat/0403409), while its gaps are usually too narrow, and its spin splittings have had only one test against measurement (Sakano et al., arXiv:1205.3005)."}, "notes": ["The bands, and so the gap, were made self-consistent with spin–orbit coupling, with no atom moved.", "Coordinates of k are in the reciprocal axes of the conventional cell.", "The remaining notes are on the crystal's structure and ground state.", "The gap in r²SCAN is typically 20 to 30% too narrow, by our tests."], "structure": {"cell": {"a": 8.002, "b": 9.074, "c": 5.111}, "sites": [["Sr", "2a", 0, 0, 0], ["Cd", "2b", 0, 0.5, 0.4366], ["Ga", "8e", 0.2131, 0.3343, 0.9628], ["O", "4c", 0.18, 0, 0.5808], ["O", "4d", 0, 0.3269, 0.0965], ["O", "8e", 0.2093, 0.3407, 0.6018]], "relaxed_in": "r²SCAN", "starting_structure": "a calculated one, made by putting other elements into a structure from the Materials Project or the Crystallography Open Database and relaxing it with the learned potential PET-OMat"}, "values": {"r²SCAN_gap_without_the_coupling_eV": 2.89, "r²SCAN_gap_with_the_coupling_eV": 2.89, "valence_top_at": "near k = (0, 0.5, 0)", "conduction_bottom_at": "Γ", "valence_spin_splitting_meV": 0, "conduction_spin_splitting_meV": 0, "conduction_spin_splitting_coefficient_α_eV_Å": "under 0.05"}, "ground_state": {"method": "r²SCAN", "program": "dft", "energy_above_hull_meV_per_atom": 36, "magnetic_order": "none"}, "notes_on_the_results": {"notes": ["Without the coupling, neither edge is a threefold level that lies clear of the other bands, so no split-off energy is given.", "Spins at the valence edge: the band's two branches lie within 1 meV of each other. The edge is a valley away from the k-points at which time reversal makes them meet, so it has no linear coefficient.", "Spins at the conduction edge: the band's two branches lie within 1 meV of each other. Near Γ they have no splitting that is linear in k, or one with a coefficient under 0.05 eV Å."]}, "run_times": {"this_property": ["r²SCAN+SOC single point with band energies (14 atoms, 45 k-points, with a search for the band edges over many further k-points): 37 s on 16 vCPUs (Intel Xeon)."]}}